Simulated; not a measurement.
{"step": "SiCl(CH3)3* → Si(CH3)3* + Cl*", "face": "Co(0001)", "about": "Part of a network of reactions for the thermal atomic layer deposition of Co on itself. The slab was cut from the crystal at rev-vdW-DF2's lattice (a = 2.478, c = 4.003 Å), and is 6.0 Å thick, with its lowest 50% of atoms held. It's a magnet in rev-vdW-DF2, with up to 1.7 μB on an atom, and the learned potentials that proposed its structures take no spin. In rev-vdW-DF2's tests of this slab with Cl, CO and an adatom, a finer k-mesh than the energies' moved an energy of adsorption by up to 0.02 eV (1.2%), a wider cell (where the site was the same) by 0.01 eV (0.7%), and more held layers by 0.02 eV (0.9%), where the percentages are of those energies' mean size. r²SCAN+rVV10 makes the clean slab a stronger magnet than rev-vdW-DF2 does (1.80 μB an atom against 1.67), and can stand apart on it: counted from CH₄ and H₂, it puts a C atom 0.67 eV higher, against at most 0.13 on the pure metals without spin.", "method": "Plane-wave PAW DFT in our DFT code. rev-vdW-DF2 made the structures and vibrations, from starts that learned potentials proposed, and r²SCAN+rVV10, optB88-vdW and RPBE are single points on those structures. optB88-vdW is close kin to rev-vdW-DF2, so their agreement shows little, and RPBE has no dispersion, so it binds large fragments too weakly. A star marks what is adsorbed. Each fragment is alone in its cell on a clean face, where a film that grows is crowded and rough. Energies are electronic, with no zero-point energy unless they say so. The slab is Co64, with its lowest 32 atoms held, in a cell of 0.85 nm² by 25 Å, with a dipole correction. Its k-mesh is 2×2 shifted for structures and 3×3 shifted for energies, which are extrapolated from a Gaussian smearing of 0.2 eV. Each energy had a search for lower electronic states. rev-vdW-DF2's also tested for a magnet, and the other methods have spin only where it found one. Wavenumbers are with the slab held still, so by the reduced mass the stretch of a bond to one of its atoms is too low, by up to about half where that atom is much the lighter. Reactants and products are each at their lowest found, and apart, from runs that aren't among those timed here. For a metal complex that any cycle doses, a whole silane, H2, O2, O3 and N2O, that is only among the forms in which it lands from the gas. Free molecules and solids were relaxed in rev-vdW-DF2 too, in cells and meshes of their own, and each method has one cutoff for them and the slab. Atoms count as bonded within 1.22 times the sum of their covalent radii plus 0.1 Å, and hollows of different stacking aren't told apart.", "search": "The learned potential PET-MAD began 18 scans and 40 guesses with the bonds half made, and refined the lowest, which it also tried at 24 other places. Another learned potential climbed from 32 copies of the lowest tops. DFT tried 4 of the lowest paths, and a lower one may exist. Moves between sites and conformers are taken to be faster than the step. One calculator jumped between all these structures, which is the likely cause of any warning on its trajectory's energy.", "known_errors": ["Against 15 barriers of small molecules on Ru, Rh, Ir and NiAl, derived from measurements (three are those of functionals that match molecular beams, one of them RPBE), the mean absolute error was 0.41 eV (46% of the mean size) in rev-vdW-DF2, 0.50 (55%) in r²SCAN+rVV10, 0.35 (39%) in optB88-vdW and 0.16 (18%) in RPBE. On average rev-vdW-DF2 put the 7 from the gas 0.56 eV (77%) too low, the 5 splittings on the surface 0.29 eV (31%) too low and the 3 recombinations 0.28 eV (22%) too high. In rev-vdW-DF2, 29 differences between them of over 0.2 eV (0.87 on average) were 58% off, and 86% had the right sign. So rev-vdW-DF2 missed our pass mark (0.2 eV and 25%, with differences under 50% off and 85% right in sign). RPBE met it. Trends between faces are barely tested. No measured case had a halogen, a precursor or a large ligand, or was on Mo or a silicide.", "A random 162 steps were searched again on PET-MAD alone, about three times as hard and from another seed. In rev-vdW-DF2 its top was over 0.1 eV lower (about 14% of a typical barrier) in 24, and that much higher in 11. Only 10 of the lower ones were converged saddles that lead to the products, and those were at most 0.5 eV lower.", "As a test of the program alone, VASP made r²SCAN+rVV10 single points on the same structures for 1099 steps of smaller fragments without spin. Its barriers differed from our DFT code's by a mean 0.004 eV (0.6% of their mean size), and by at most 0.03."], "outcome": "The top is a saddle that was converged on DFT's forces, with a negative curvature along its mode. DFT relaxations from its two sides gave the structures before and after it. Those could stop at 0.05 eV/Å, so either may be a shelf and no true minimum.", "top_above_the_reactants_eV": {"rev-vdW-DF2": 0.62, "r²SCAN+rVV10": 0.52, "optB88-vdW": 0.7, "RPBE": 0.97, "range": "0.45 eV, 64% of their mean size (0.18 eV without RPBE)"}, "top_above_the_free_molecule_eV": {"rev-vdW-DF2": 0.07, "r²SCAN+rVV10": -0.13, "optB88-vdW": 0.04, "RPBE": 1.3, "range": "1.43 eV, 371% of their mean size (0.20 eV without RPBE)", "signs": "differ"}, "reaction_energy_eV": {"rev-vdW-DF2": -0.81, "r²SCAN+rVV10": -1.02, "optB88-vdW": -0.69, "RPBE": -0.26, "range": "0.76 eV, 109% of their mean size (0.33 eV without RPBE)", "signs": "agree"}, "rates": {"about": "By transition-state theory, at kT/h over the highest in free energy of the top and the two sides, with no tunnelling, diffusion or count of equivalent paths. Where two fragments meet, a constant is per site, and is to be multiplied by both coverages. The adsorbate's atoms vibrate harmonically on a rigid slab, with imaginary modes and those under 50 cm⁻¹ raised to that, which understates the entropy of what is loosely bound.", "°C": [200, 300, 400], "forward": {"rev-vdW-DF2_zero_point_change_to_the_top_eV": -0.01, "rev-vdW-DF2_prefactor_over_the_top_at_300_°C_per_s": "8.7e+11", "log10_rate_constant_per_s": {"rev-vdW-DF2": [5.5, 6.6, 7.4], "r²SCAN+rVV10": [6.5, 7.4, 8.1], "optB88-vdW": [4.7, 5.9, 6.8], "RPBE": [1.7, 3.5, 4.8], "range": [4.8, 3.9, 3.3], "range_without_RPBE": [1.8, 1.5, 1.3]}}, "backward": {"rev-vdW-DF2_zero_point_change_to_the_top_eV": 0.01, "rev-vdW-DF2_prefactor_over_the_top_at_300_°C_per_s": "2.8e+12", "log10_rate_constant_per_s": {"rev-vdW-DF2": [-2.9, -0.2, 1.7], "r²SCAN+rVV10": [-4.2, -1.3, 0.7], "optB88-vdW": [-2.5, 0.1, 2.0], "RPBE": [-0.8, 1.5, 3.1], "range": [3.4, 2.8, 2.4], "range_without_RPBE": [1.7, 1.4, 1.3]}}, "from_the_gas": {"about": "Of an ideal gas that is trapped at every collision, and then either leaves or takes this step, on 15 sites a nm².", "collisions_per_site_and_s_at_10_Pa": [7700.0, 7000.0, 6500.0], "log10_chance_per_collision": {"rev-vdW-DF2": [-5.2, -4.9, -4.6], "r²SCAN+rVV10": [-3.0, -3.1, -3.1], "optB88-vdW": [-4.9, -4.6, -4.4], "RPBE": [-18.3, -15.7, -13.8], "range": [15.3, 12.6, 10.7], "range_without_RPBE": [2.2, 1.8, 1.5]}}}, "in_rev-vdW-DF2": {"apart": {"SiCl(CH3)3*": "Cl to 1 Co", "Si(CH3)3*": "Si to 3 Co", "Cl*": "Cl to 3 Co"}, "along_the_path": {"before": {"eV_against_the_top_on_the_structures_mesh": -0.6, "parting_Si5–Cl14_Å": 2.15, "bonded": "Cl to 1 Co"}, "top": {"eV_against_the_top_on_the_structures_mesh": 0.0, "parting_Si5–Cl14_Å": 2.42, "bonded": "Cl to 3 Co"}, "after": {"eV_against_the_top_on_the_structures_mesh": -1.44, "parting_Si5–Cl14_Å": 4.4, "bonded": "Si to 3 Co; Cl to 3 Co"}}, "at_the_top": {"bonds_to_the_slab_Å": {"Cl14–Co(s)": [2.36, 2.38, 2.45]}, "own_bonds_Å": {"C1–Si5": 1.87, "Si5–C6": 1.87, "Si5–C10": 1.87, "Si5–Cl14": 2.42}, "bader_charge_e": -0.09, "bader_charges_e": {"C1": -0.74, "Si5": 2.53, "C6": -0.72, "C10": -0.75, "Cl14": -0.63}, "work_function_eV": {"clean": 5.21, "with_it": 3.76}, "d_band_centre_of_the_bonded_atoms_when_clean_eV": -1.39, "moment_of_the_cell_μB": {"clean": 106.89, "with_it": 106.49}, "largest_move_of_a_slab_atom_Å": 0.1, "wavenumbers_cm-1": "121i 30 49 61 98 115 130 140 161 180 203 216 241 248 265 595 653 675 685 730 755 816 839 850 1217 1236 1244 1368 1376 1391 1399 1401 1412 2873 2926 2937 2964 2993 3004 3005 3032 3034", "structure_Å": "C1 0.00 0.00 3.85; H2 -0.68 -0.11 4.71; H3 -0.55 0.54 3.06; H4 0.87 0.60 4.15; Si5 0.48 -1.70 3.25; C6 1.70 -2.64 4.33; H7 2.52 -2.01 4.68; H8 2.12 -3.49 3.76; H9 1.16 -3.05 5.20; C10 -1.05 -2.77 3.09; H11 -0.84 -3.76 2.67; H12 -1.40 -2.91 4.13; H13 -1.85 -2.30 2.51; Cl14 2.33 -0.86 1.94; Co(s) 0.94 -1.68 0.09; Co(s) 3.48 -1.69 0.03; Co(s) 2.20 0.53 0.03"}}, "notes": ["SiCl(CH3)3* is taken as it lands from the gas, with no full bond from its Si to the slab. A form with one may be much lower, and may be the one in which it lands on another face.", "In RPBE the reactant lies above the free molecule at this structure, so that method's rates here mean little."], "run_times": ["a search for a fragment's poses with the learned potential PET-MAD (78 atoms): 896 s on 16 vCPUs (Intel Xeon).", "a search for a step's saddles with the learned potential PET-MAD (78 atoms): 1,461 s on 16 vCPUs (Intel Xeon).", "rev-vdW-DF2 search for a saddle and its ends in our DFT code, with the learned potential PET-MAD choosing the steps, 2 runs (78 atoms): 1,415 to 1,767 s each on 16 vCPUs (AMD EPYC).", "rev-vdW-DF2 relaxation of a slab in our DFT code (64 atoms): 82 s on 16 vCPUs (Intel Xeon).", "rev-vdW-DF2 single point on a slab in our DFT code, with a search for lower electronic states, 3 runs (64 to 78 atoms): 125 to 499 s each on 16 vCPUs (AMD EPYC, Intel Xeon).", "r²SCAN+rVV10 single point on a slab in our DFT code, with a search for lower electronic states, 2 runs (64 to 78 atoms): 301 to 587 s each on 16 vCPUs (AMD EPYC, Intel Xeon).", "optB88-vdW single point on a slab in our DFT code, with a search for lower electronic states, 2 runs (64 to 78 atoms): 136 to 232 s each on 16 vCPUs (AMD EPYC).", "RPBE single point on a slab in our DFT code, with a search for lower electronic states, 2 runs (64 to 78 atoms): 103 to 172 s each on 16 vCPUs (AMD EPYC).", "searches for saddles and their ends with a learned potential, and not DFT (78 atoms): 23 s on one shared H100.", "rev-vdW-DF2 force constants of an adsorbate by finite differences in our DFT code, 3 runs (78 atoms): 526 to 911 s each on 16 vCPUs (AMD EPYC, Intel Xeon)."]}